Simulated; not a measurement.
{"conductor": "Al (fcc)", "space_group": "Fm-3m (225)", "shape": "a free-standing (110) film", "atoms_in_the_bare_cut's_repeat": "Al5", "nominal_thickness_nm_at_r²SCAN's_lattice": 0.71, "series": ["The (110) films of Al (fcc)", "Conductors' bare films of about 0.7 nm in thickness"], "about": "The ballistic conductance counts the channels that are open along the current, with the atoms at rest. It's the most that this perfect periodic structure could pass, with ideal contacts, and isn't a resistivity: a real line conducts far less once it's longer than a mean free path, and roughness can scatter its surface's states most.", "method": "Plane-wave PAW DFT in VASP, in r²SCAN, PBEsol and RPBE, at 450 eV, with the datasets Al, about 15 Å of vacuum and no dipole correction. The structure is r²SCAN's, and in PBEsol and RPBE it's scaled evenly to that method's own bulk volume, without being relaxed again. The self-consistent run, which gives the work function, has a Gaussian smearing of 0.06 eV, and k-points that span 96 Å or more. In its fixed potential we took the bands and their slopes at 528 k-points in r²SCAN, on a mesh that is 2 times as fine near the Fermi level. Our own script then continued each level linearly across its cell of that mesh, found the chemical potential at 300 K, and averaged the number of open channels over the electrons' energies. The bulk's values are calculated likewise, along the same direction. The nominal thickness is that of a layer that holds the conductor's atoms at the bulk's mean volume for an atom. The excess energy is at 0 K, over as much of the bulk crystal as its atoms make. 1 fΩ m² is 10⁻¹⁵ Ω m², and one quantum is 77.5 µS.", "structure_found_by": "It's a flat cut through the crystal. It keeps r²SCAN's bulk lattice along its plane, in the shortest repeat. PBEsol relaxed all its atoms, both as cut and from a shaken start with no symmetry. The shaken one ended no lower, to within 4 meV, so r²SCAN then relaxed the other. Longer repeats and other packings weren't searched, so it needn't be the lowest form, and a real film might reconstruct or break up. r²SCAN's relaxation has 0.1 eV of smearing, and k-points that span 40 Å or more. With those it also tried a start with parallel moments and one with mixed signs. No moment of 0.1 μB stayed that lowers the cell by 3 meV, so the final runs start with no spin.", "tests": "Our sums gave free electrons' exact conductance within 1% in one, two and three dimensions, but they can miscount at a node or a small gap, usually upwards, unless the mesh there is very fine. Several metals' bulk conductances are within about 1% of those that a second code, our DFT code, gave by another method, and CoSi's and CuAl2's within 3%. A finer mesh moved most tested bulks' by at most about 1%. In seven films, of Cu, Ru, Mo, NiAl, MoP, CoSi and NbAs, a cutoff of 600 eV, 5 Å more vacuum, denser k-points or a finer mesh for the bands moved r²SCAN's conductance by at most 1.1%, its excess energy by 0.4% and its work function by 0.03 eV (0.7%). ", "lab_check": "The conductance hasn't been checked against measurements. The work functions missed our check, on 24 clean faces of ten elements, in films of 1.5 nm or more, against Derry, Kern and Worth's recommended values (as arXiv:1902.07811 quotes them). On average r²SCAN's were 0.28 eV (5.9%) off, PBEsol's 0.20 eV (4.2%) and RPBE's 0.41 eV (8.7%), mostly too low, where our mark was 5%. Their changes between faces were 38 to 43% off, against a mark of 35%, though about 89% had the right sign.", "results": {"r²SCAN": {"ballistic_conductance_along": {"[1-10]": {"in_quanta_of_2e2_over_h_per_nm_of_width": 12.2, "per_area_of_the_cross_section_per_fOhm_m2": 1.34, "the_bulk's_per_fOhm_m2": 1.37, "over_the_bulk's": 0.974, "quanta_with_the_chemical_potential_shifted_by_eV": {"-0.2": 11.2, "-0.1": 11.8, "+0.1": 12.7, "+0.2": 13.5}, "conductivity_over_the_bulk's_if_all_states_had_one_lifetime": 0.928}, "[001]": {"in_quanta_of_2e2_over_h_per_nm_of_width": 9.44, "per_area_of_the_cross_section_per_fOhm_m2": 1.04, "the_bulk's_per_fOhm_m2": 1.48, "over_the_bulk's": 0.703, "quanta_with_the_chemical_potential_shifted_by_eV": {"-0.2": 8.78, "-0.1": 9.06, "+0.1": 9.9, "+0.2": 10.6}, "conductivity_over_the_bulk's_if_all_states_had_one_lifetime": 0.646}}, "density_of_states_at_the_chemical_potential_per_eV_and_atom_of_the_conductor": 0.302, "the_bulk's_density_of_states": 0.375, "work_function_eV": 3.99, "excess_energy_eV_per_atom": 0.303, "excess_energy_per_nominal_surface_J_m2": 1.08}, "PBEsol": {"lengths_scaled_by": 1.0072, "ballistic_conductance_along": {"[1-10]": {"in_quanta_of_2e2_over_h_per_nm_of_width": 12.3, "per_area_of_the_cross_section_per_fOhm_m2": 1.34, "the_bulk's_per_fOhm_m2": 1.46, "over_the_bulk's": 0.921, "quanta_with_the_chemical_potential_shifted_by_eV": {"-0.2": 12.1, "-0.1": 12.1, "+0.1": 12.9, "+0.2": 13.5}, "conductivity_over_the_bulk's_if_all_states_had_one_lifetime": 0.891}, "[001]": {"in_quanta_of_2e2_over_h_per_nm_of_width": 9.3, "per_area_of_the_cross_section_per_fOhm_m2": 1.01, "the_bulk's_per_fOhm_m2": 1.55, "over_the_bulk's": 0.656, "quanta_with_the_chemical_potential_shifted_by_eV": {"-0.2": 9.06, "-0.1": 8.99, "+0.1": 9.96, "+0.2": 10.5}, "conductivity_over_the_bulk's_if_all_states_had_one_lifetime": 0.599}}, "density_of_states_at_the_chemical_potential_per_eV_and_atom_of_the_conductor": 0.321, "the_bulk's_density_of_states": 0.405, "work_function_eV": 4.02, "excess_energy_eV_per_atom": 0.32, "excess_energy_per_nominal_surface_J_m2": 1.12}, "RPBE": {"lengths_scaled_by": 1.0187, "ballistic_conductance_along": {"[1-10]": {"in_quanta_of_2e2_over_h_per_nm_of_width": 12.4, "per_area_of_the_cross_section_per_fOhm_m2": 1.34, "the_bulk's_per_fOhm_m2": 1.44, "over_the_bulk's": 0.929, "quanta_with_the_chemical_potential_shifted_by_eV": {"-0.2": 12.4, "-0.1": 12.1, "+0.1": 12.9, "+0.2": 13.5}, "conductivity_over_the_bulk's_if_all_states_had_one_lifetime": 0.903}, "[001]": {"in_quanta_of_2e2_over_h_per_nm_of_width": 9.17, "per_area_of_the_cross_section_per_fOhm_m2": 0.989, "the_bulk's_per_fOhm_m2": 1.53, "over_the_bulk's": 0.647, "quanta_with_the_chemical_potential_shifted_by_eV": {"-0.2": 8.93, "-0.1": 8.84, "+0.1": 9.53, "+0.2": 10.1}, "conductivity_over_the_bulk's_if_all_states_had_one_lifetime": 0.585}}, "density_of_states_at_the_chemical_potential_per_eV_and_atom_of_the_conductor": 0.325, "the_bulk's_density_of_states": 0.411, "work_function_eV": 3.94, "excess_energy_eV_per_atom": 0.255, "excess_energy_per_nominal_surface_J_m2": 0.87}}, "agreement_on_the_conductance_per_area": {"[1-10]": {"range_across_methods_as_percent_of_their_mean": 0, "it_is": "within 3% of the bulk's in at least one method"}, "[001]": {"range_across_methods_as_percent_of_their_mean": 5, "it_is": "below the bulk's in every method"}}, "inside_the_film": {"about": "In r²SCAN. The shares of the conductance along [1-10] weigh each state by its projections on the atoms' spheres, which favour d orbitals.", "layers": 5, "spacings_of_the_top_layers_in_the_bulk_and_here_A": [[1.41, 1.319], [1.41, 1.398], [1.41, 1.398]], "percent_of_the_conductance_by_layer_from_the_top": [["Al", 21.5], ["Al", 19.4], ["Al", 18.3], ["Al", 19.4], ["Al", 21.5]]}, "structure_in_r²SCAN": {"repeat_A": [[2.8202, 0.0, 0.0], [0.0, 3.9884, 0.0]], "currents'_directions": {"[1-10]": [1.0, 0.0, 0.0], "[001]": [0.0, 1.0, 0.0]}, "atoms_A": [["Al", 0.0, 0.0, 7.584], ["Al", 1.41, 1.994, 8.902], ["Al", 0.0, 0.0, 10.3], ["Al", 1.41, 1.994, 11.698], ["Al", 0.0, 0.0, 13.016]]}, "run_times": ["r²SCAN relaxation of a bulk crystal, in VASP, 2 runs (1 atoms): 12 to 28 s each on 16 vCPUs (AMD EPYC).", "r²SCAN bands of a bulk crystal, in VASP (1 atoms): 173 s on 16 vCPUs (AMD EPYC).", "PBEsol relaxation of a bulk crystal, in VASP, 2 runs (1 atoms): 6 to 7 s each on 16 vCPUs (AMD EPYC).", "PBEsol bands of a bulk crystal, in VASP (1 atoms): 65 s on 16 vCPUs (AMD EPYC).", "RPBE relaxation of a bulk crystal, in VASP, 2 runs (1 atoms): 6 to 8 s each on 16 vCPUs (AMD EPYC).", "RPBE bands of a bulk crystal, in VASP (1 atoms): 56 s on 16 vCPUs (AMD EPYC).", "PBEsol relaxation of a film, in VASP, 2 runs (5 atoms): 32 to 52 s each on 16 vCPUs (Intel Xeon).", "r²SCAN relaxation of a film, in VASP (5 atoms): 128 s on 16 vCPUs (Intel Xeon).", "r²SCAN single point of a film, in VASP, 2 runs (5 atoms): 168 to 224 s each on 16 vCPUs (Intel Xeon).", "r²SCAN bands of a film, in VASP (5 atoms): 558 s on 16 vCPUs (Intel Xeon).", "r²SCAN single point of a bulk crystal, in VASP (1 atoms): 405 s on 16 vCPUs (AMD EPYC).", "PBEsol bands of a film, in VASP (5 atoms): 284 s on 16 vCPUs (AMD EPYC).", "PBEsol single point of a bulk crystal, in VASP (1 atoms): 137 s on 16 vCPUs (AMD EPYC).", "RPBE bands of a film, in VASP (5 atoms): 402 s on 16 vCPUs (AMD EPYC).", "RPBE single point of a bulk crystal, in VASP (1 atoms): 217 s on 16 vCPUs (Intel Xeon)."]}